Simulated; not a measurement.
{"formula": "CH3I", "space_group": "Pnma", "property": "spin–orbit splittings at the band edges", "method": {"name": "r²SCAN with spin–orbit coupling", "program": "dft", "known_error": "In our tests on 11 semiconductors with no atom heavier than tellurium, r²SCAN's split-off energies were typically 5% under the measured ones (in Carrier and Wei, arXiv:cond-mat/0403409), while its gaps are usually too narrow, and its spin splittings have had only one test against measurement (Sakano et al., arXiv:1205.3005)."}, "notes": ["The bands, and so the gap, were made self-consistent with spin–orbit coupling, with no atom moved.", "The crystal has an inversion, which with time reversal keeps every level twofold, so no band's spins are split.", "Coordinates of k are in the reciprocal axes of the conventional cell.", "The remaining notes are on the crystal's structure and ground state.", "In a crystal of molecules, the gap in r²SCAN+rVV10 was typically 35 to 45% narrower than by G₀W₀ in our tests.", "With spin–orbit coupling a gap in r²SCAN+rVV10 is usually too narrow, so it needn't be nearer the real one than the gap without."], "values": {"r²SCAN_gap_without_the_coupling_eV": 3.71, "r²SCAN_gap_with_the_coupling_eV": 3.6, "valence_top_at": "Γ", "conduction_bottom_at": "near k = (0.12, 0, 0)", "valence_spin_splitting_meV": 0, "valence_spin_splitting_coefficient_α_eV_Å": 0, "conduction_spin_splitting_meV": 0, "conduction_spin_splitting_coefficient_α_eV_Å": 0}, "structure": {"cell": {"a": 4.478, "b": 6.838, "c": 9.814}, "sites": [["C", "4c", 0.1415, 0.25, 0.1076], ["H", "4c", 0.4008, 0.25, 0.4058], ["H", "8d", 0.2192, 0.1178, 0.1577], ["I", "4c", 0.3333, 0.25, 0.907]], "relaxed_in": "r²SCAN+rVV10", "starting_structure": "a calculated one from the Materials Project"}, "ground_state": {"method": "r²SCAN+rVV10", "program": "dft", "energy_above_hull_meV_per_atom": 83, "magnetic_order": "none"}, "notes_on_the_results": {"notes": ["Without the coupling, neither edge is a threefold level that lies clear of the other bands, so no split-off energy is given."]}, "run_times": {"this_property": ["r²SCAN single point, 2 runs (20 atoms): 12 s (36 k-points) and 12 s (120 k-points) on 4 vCPUs (Intel Xeon).", "r²SCAN single point with band energies (20 atoms, 36 k-points, bands at 68 k-points): 8 s on 16 vCPUs (Intel Xeon).", "r²SCAN single point with band energies (20 atoms, 36 k-points, bands at 19 k-points): 16 s on 4 vCPUs (Intel Xeon).", "r²SCAN+SOC single point with band energies (20 atoms, 36 k-points, with a search for the band edges over many further k-points): 7 s on 16 vCPUs (AMD EPYC).", "Together these used 6.7 vCPU-minutes."]}}